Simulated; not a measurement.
{"formula": "BaSnO3", "space_group": "Pm-3m", "property": "Seebeck coefficient against doping and temperature", "of": {"carriers": "electrons"}, "method": {"name": "Boltzmann equation at a constant relaxation time, on HSE06's bands with spin–orbit coupling, as our own script fitted them to its levels and r²SCAN's", "program": "The DFT code and BoltzTraP2 26.3.1", "known_error": "In our only tests with gaps over 1 eV in r²SCAN, on three oxides and TiCoSb, whose gaps reach 2.2 eV, it fell short of all 14 measured coefficients, typically by a third."}, "notes": ["BoltzTraP2 interpolated the bands from 131 k-points that symmetry leaves distinct, and misses further points near the edges by about 1 meV.", "Each mass is that of one parabolic band with as many electrons and the same conductivity or Seebeck coefficient.", "While one sign of carrier conducts, the coefficient depends on how the relaxation time changes with energy, and not on its length. The second set of values has scattering in proportion to the density of states, which in doped crystals missed measurements by more, nearly always falling short, and sometimes had the wrong sign.", "The highest power factor is sought among the dopings of 10¹⁷ to 10²¹ per cm³ that give the coefficient the carriers' own sign, and leave the Fermi level within 0.5 eV of the gap.", "Doping only moves the Fermi level in the static crystal's bands, which is crude at 10²¹ per cm³. Phonon drag and polarons are left out, and whether the crystal can be so doped or so heated isn't calculated.", "The remaining notes are on the crystal's structure and ground state.", "The gap of an oxide of Zn, Cd, In or tetravalent Sn in r²SCAN is often half the real one."], "caution": "Some of these results are doubtful; see the notes after them.", "values": {"net_doping_per_cm3": [1e+18, 1e+19, 1e+20, 1e+21], "seebeck_coefficient_microvolt_per_K": {"300 K": [-291, -118, -30, null], "600 K": [-380, -192, -59, null], "900 K": [-433, -241, -87, null]}, "seebeck_coefficient_with_scattering_by_density_of_states_microvolt_per_K": {"300 K": [-243, -84, -16, null], "600 K": [-331, -148, -34, null], "900 K": [-383, -193, -52, null]}, "conductivity_over_relaxation_time_1e18_per_ohm_m_s": {"300 K": [0.14, 1.3, 12, null], "600 K": [0.13, 1.3, 12, null], "900 K": [0.13, 1.3, 12, null]}, "fermi_level_above_the_conduction_band_bottom_eV": {"300 K": [-0.02, 0.07, 0.36, null], "600 K": [-0.1, 0.05, 0.35, null], "900 K": [-0.19, 0.0, 0.34, null]}, "conductivity_mass_in_electron_masses": {"300 K": [0.21, 0.21, 0.24, null], "600 K": [0.21, 0.22, 0.24, null], "900 K": [0.22, 0.22, 0.24, null]}, "seebeck_mass_in_electron_masses": {"300 K": [0.2, 0.21, 0.22, null], "600 K": [0.21, 0.21, 0.22, null], "900 K": [0.21, 0.21, 0.22, null]}, "highest_power_factor_over_relaxation_time_1e10_W_per_m_K2_s": {"300 K": 1.9, "600 K": 5.2, "900 K": 9.4}, "doping_at_that_power_factor_per_cm3": {"300 K": 9e+18, "600 K": 2e+19, "900 K": 4e+19}, "seebeck_coefficient_at_that_power_factor_microvolt_per_K": {"300 K": -128, "600 K": -130, "900 K": -132}, "gap_of_these_bands_eV": 2.51}, "structure": {"cell": {"a": 4.131}, "sites": [["Ba", "1a", 0, 0, 0], ["Sn", "1b", 0.5, 0.5, 0.5], ["O", "3c", 0, 0.5, 0.5]], "relaxed_in": "r²SCAN", "starting_structure": "a calculated one from the Open Quantum Materials Database"}, "ground_state": {"method": "r²SCAN", "program": "dft", "energy_above_hull_meV_per_atom": 0, "magnetic_order": "none"}, "notes_on_the_results": {"notes": ["The bands are r²SCAN's, corrected by a fit to HSE06's own levels at 58 k-points. Near the edges the fit misses a point that is left out of it by about 4 meV, on average.", "The bands have a gap of 2.51 eV, against a gap of 1.57 eV in r²SCAN with spin–orbit coupling.", "Within 0.3 eV of their bottom, the conduction bands have minima at Γ (one valley).", "A null Seebeck coefficient at one doping is where the Fermi level would lie over 0.5 eV beyond the gap, which wasn't calculated.", "The remaining notes are on the crystal's structure and ground state.", "The crystal's relaxation began in space group Pnma with 20 atoms in the primitive cell, and ended within 0.03 Å of the higher symmetry of space group Pm-3m."]}, "run_times": {"this_property": ["r²SCAN+SOC single point with band energies, 4 runs (5 atoms, 128 k-points): from 6 s (bands at 8 k-points) to 11 s (bands at 35 k-points) on 4 vCPUs (AMD EPYC), summing to 36 s.", "r²SCAN+SOC single point with band energies (5 atoms, 128 k-points, bands at 113 k-points): 8 s on 16 vCPUs (AMD EPYC).", "Gaussian-process model of a hybrid's correction to the bands, 3 runs: 1 to 2 s each on 4 vCPUs (AMD EPYC), summing to 4 s.", "HSE06+SOC single point with band energies, 2 runs (5 atoms, 5×5×5 k-mesh, light settings): 26 s (bands at 28 k-points) and 26 s (bands at 20 k-points) on 16 vCPUs (AMD EPYC).", "BoltzTraP2, band interpolation and Boltzmann transport (5 atoms, 7 bands, 131 irreducible k-points): 6 s on 4 vCPUs (AMD EPYC).", "BoltzTraP2, band interpolation and search for valleys (5 atoms, 7 bands, 131 irreducible k-points): 3 s on 4 vCPUs (AMD EPYC).", "Together these used 19 vCPU-minutes."]}}